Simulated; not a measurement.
{"formula": "BaSb2B4O12", "space_group": "C2/c", "property": "Seebeck coefficient against doping and temperature", "of": {"carriers": "holes"}, "method": {"name": "Boltzmann equation at a constant relaxation time, on r²SCAN's bands with spin–orbit coupling", "program": "The DFT code and BoltzTraP2 26.3.1", "known_error": "In our only tests with gaps over 1 eV in r²SCAN, on three oxides and TiCoSb, whose gaps reach 2.2 eV, it fell short of all 14 measured coefficients, typically by a third. Our checks add no k-points between the lines that a note describes, so a value can occasionally be off by several times what they show, above all where many bands cross near an edge, as in a supercell."}, "notes": ["Each mass is that of one parabolic band with as many holes and the same conductivity or Seebeck coefficient.", "The values without an axis are for grains of all orientations side by side. In so low a symmetry the axes are the conductivity's principal ones, which are found anew at each doping and temperature.", "While one sign of carrier conducts, the coefficient depends on how the relaxation time changes with energy, and not on its length. The second set of values has scattering in proportion to the density of states, which in doped crystals missed measurements by more, nearly always falling short, and sometimes had the wrong sign.", "Doping only moves the Fermi level in the static crystal's bands, which is crude at 10²¹ per cm³. Phonon drag and polarons are left out, and whether the crystal can be so doped or so heated isn't calculated.", "The remaining notes are on the crystal's structure and ground state.", "The gap in r²SCAN is typically 20 to 30% too narrow, by our tests."], "caution": "Some of these results are doubtful; see the notes after them.", "structure": {"cell": {"a": 6.982, "b": 11.857, "c": 11.108, "beta": 102.64}, "sites": [["Ba", "4e", 0, 0.5339, 0.25], ["Sb", "4c", 0.25, 0.25, 0], ["Sb", "4e", 0, 0.1924, 0.25], ["B", "8f", 0.1175, 0.0273, 0.8915], ["B", "8f", 0.1482, 0.1719, 0.6203], ["O", "8f", 0.0279, 0.2617, 0.5872], ["O", "8f", 0.0768, 0.0621, 0.6232], ["O", "8f", 0.1531, 0.3186, 0.3423], ["O", "8f", 0.1627, 0.0768, 0.3543], ["O", "8f", 0.1939, 0.1824, 0.1486], ["O", "8f", 0.2255, 0.4049, 0.0624]], "relaxed_in": "r²SCAN", "starting_structure": "a measured one from the Crystallography Open Database"}, "values": {"net_doping_per_cm3": [1e+18, 1e+19, 1e+20, 1e+21], "seebeck_coefficient_microvolt_per_K": {"300 K": [677, 479, 287, 126], "600 K": [764, 566, 368, 175], "900 K": [800, 601, 403, 205]}, "seebeck_coefficient_with_scattering_by_density_of_states_microvolt_per_K": {"300 K": [597, 399, 206, 56], "600 K": [708, 510, 313, 132], "900 K": [760, 562, 364, 172]}, "seebeck_coefficient_by_axis_microvolt_per_K": {"best conducting": {"300 K": [660, 462, 269, 152], "600 K": [780, 582, 383, 184], "900 K": [800, 601, 403, 201]}, "second": {"300 K": [718, 520, 326, 106], "600 K": [753, 554, 357, 167], "900 K": [797, 599, 401, 206]}, "third": {"300 K": [616, 417, null, null], "600 K": [null, null, null, null], "900 K": [null, null, null, null]}}, "conductivity_over_relaxation_time_1e18_per_ohm_m_s": {"300 K": [0.0047, 0.047, 0.45, 3.3], "600 K": [0.0028, 0.028, 0.27, 2.4], "900 K": [0.002, 0.02, 0.2, 1.8]}, "conductivity_over_relaxation_time_by_axis_1e18_per_ohm_m_s": {"best conducting": {"300 K": [0.0063, 0.062, 0.59, 5.3], "600 K": [0.0043, 0.043, 0.43, 4.0], "900 K": [0.0032, 0.032, 0.32, 2.9]}, "second": {"300 K": [0.0058, 0.058, 0.57, 3.9], "600 K": [0.0033, 0.033, 0.32, 2.7], "900 K": [0.0023, 0.023, 0.22, 2.0]}, "third": {"300 K": [0.002, 0.02, null, null], "600 K": [null, null, null, null], "900 K": [null, null, null, null]}}, "fermi_level_below_the_valence_band_top_eV": {"300 K": [-0.14, -0.08, -0.02, 0.06], "600 K": [-0.36, -0.24, -0.12, 0.02], "900 K": [-0.59, -0.41, -0.23, -0.04]}, "conductivity_mass_in_electron_masses": {"300 K": [6.0, 6.0, 6.3, 8.5], "600 K": [10, 10, 10, 12], "900 K": [14, 14, 14, 16]}, "seebeck_mass_in_electron_masses": {"300 K": [4.1, 4.2, 4.2, 4.8], "600 K": [4.1, 4.1, 4.1, 3.9], "900 K": [3.6, 3.6, 3.6, 3.4]}, "highest_power_factor_over_relaxation_time_1e10_W_per_m_K2_s": {"300 K": 5.4, "600 K": 7.3, "900 K": 7.5}, "doping_at_that_power_factor_per_cm3": {"300 K": 6e+20, "600 K": 9e+20, "900 K": 1e+21}, "seebeck_coefficient_at_that_power_factor_microvolt_per_K": {"300 K": 154, "600 K": 188, "900 K": 205}, "gap_of_these_bands_eV": 4.34}, "ground_state": {"method": "r²SCAN", "program": "dft", "energy_above_hull_meV_per_atom": 0, "magnetic_order": "none"}, "notes_on_the_results": {"notes": ["The holes are so heavy that they may hop rather than move in bands, which the calculation assumes.", "The bands have a gap of 4.34 eV, against a gap of 4.34 eV without spin–orbit coupling.", "Within 0.3 eV of their top, the valence bands have maxima at the zone-boundary point k = (0, 1, 0) (one valley) and at the zone-boundary point k = (0, 1, 0.5) (one valley, 0.07 eV lower). Here k is in the reciprocal axes of the conventional cell. Valleys with a barrier of under 15 meV between them count as one. Where two bands cross, the interpolation can make the crossing look like a valley.", "The sums count the calculated bands' states within 1.2 eV of the band edges, with BoltzTraP2's limit on the Fermi function's argument (fd._FD_XMAX) set to 60. For the second set, our script finds the mean squared velocity at each energy in bins of 0.005 meV, on up to eight randomly shifted k-meshes.", "BoltzTraP2 interpolated the bands from 270 k-points that symmetry leaves distinct, and misses further points near the edges by about 2 meV. The crystal's lattice planes lie up to 10.8 Å apart, so each k-point near a band edge was put on a line of 12 across the zone, at right angles to those planes. As a check, the sums were repeated with lines of half as many, and with a Fourier series that is smoother from one line to the next, each time with other random shifts. That changes the given tables of Seebeck coefficients and conductivities by 5% or less, with a coefficient's size taken as at least 86 μV/K and at most 500. Any that it changes by over 5%, or doesn't give, is null, as is an axis's coefficient wherever its conductivity is. So is any mass or power factor that rests on one, or itself changes by over 10%, or whose best doping isn't settled.", "The highest power factor is sought among the dopings of 10¹⁷ to 10²¹ per cm³ that give the coefficient the carriers' own sign, and leave the Fermi level within 0.5 eV of the gap. At 900 K it is still rising at one of those limits."]}, "run_times": {"this_property": ["r²SCAN+SOC single point with band energies, 3 runs (38 atoms, 24 k-points): from 37 s (bands at 10 k-points) to 2.5 min (bands at 91 k-points) on 16 vCPUs (Intel Xeon), summing to 4.2 min.", "r²SCAN+SOC single point with band energies, 2 runs (38 atoms, 24 k-points): 2.2 min (bands at 91 k-points) and 4.3 min (bands at 92 k-points) on 16 vCPUs (Intel Xeon).", "BoltzTraP2, band interpolation and Boltzmann transport, 3 runs (38 atoms, 21 bands): from 32 s (270 irreducible k-points) to 38 s (147 irreducible k-points) on 4 vCPUs (AMD EPYC), summing to 1.8 min.", "BoltzTraP2, band interpolation and search for valleys (38 atoms, 21 bands, 93 irreducible k-points): 2 s on 4 vCPUs (AMD EPYC).", "Together these used 3.0 vCPU-hours."]}}